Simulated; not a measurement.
{"formula": "NH4I", "space_group": "P4/nmm", "property": "Bader charges", "method": {"name": "r²SCAN+rVV10, with Bader's analysis of the density", "program": "our DFT code", "known_error": "In our tests on over 100 crystals, our DFT code's and VASP's mean charges of an element differed by 0.01 e in the median, and by about 0.3 e at most, in perchlorates, where our DFT code's match a calculation with all the electrons."}, "notes": ["A Bader charge is not an oxidation state: in a salt it's usually smaller, and in an alloy it also counts how the atoms share the space.", "Our own script averages the atoms' charges, and gives any maximum of the density on a bond between two like atoms of a non-metal or metalloid to those atoms.", "The values leave out spin–orbit coupling.", "The remaining notes are on the crystal's structure and ground state.", "In a crystal of molecules, the gap in r²SCAN+rVV10 was typically 35 to 45% narrower than by G₀W₀ in our tests.", "With spin–orbit coupling a gap in r²SCAN+rVV10 is usually too narrow, so it needn't be nearer the real one than the gap without."], "values": {"mean_charges_e": {"N": -1.16, "H": 0.47, "I": -0.73}, "mean_basin_volumes_Å3": {"N": 16.1, "H": 3.3, "I": 50.2}}, "structure": {"origin_choice": 2, "cell": {"a": 6.068, "c": 4.316}, "sites": [["N", "2a", 0.75, 0.25, 0], ["H", "8i", 0.25, 0.6109, 0.1379], ["I", "2c", 0.25, 0.25, 0.4751]], "relaxed_in": "r²SCAN+rVV10", "starting_structure": "a calculated one from the Materials Project"}, "ground_state": {"method": "r²SCAN+rVV10", "program": "our DFT code", "energy_above_hull_meV_per_atom": 0, "magnetic_order": "none"}, "run_times": {"this_property": ["Our DFT code, r²SCAN+rVV10 single point with Bader charges (12 atoms, 216 k-points): 7 s on 4 vCPUs (AMD EPYC)."]}}